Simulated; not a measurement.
{"step": "CH3N* → CH2N* + H*", "face": "RuAl(100)", "about": "Part of a network of reactions for the thermal atomic layer deposition of RuAl on itself. The slab was cut from the crystal at rev-vdW-DF2's lattice (a = 2.993 Å), and is 8.8 Å thick, with its lowest 57% of atoms held and Al outermost. In rev-vdW-DF2 it had the lowest surface energy of 8 endings of 5 low-index faces that aren't polar, each in its smallest cell, at chemical potentials midway between those of the film's equilibria with its two neighbouring solids. In rev-vdW-DF2's tests of this slab with Cl, CO and an adatom, a finer k-mesh than the energies' moved an energy of adsorption by up to 0.02 eV (0.9%), a wider cell (where the site was the same) by 0.02 eV (0.9%), and more held layers by 0.02 eV (1.2%), where the percentages are of those energies' mean size.", "method": "Plane-wave PAW DFT in our DFT code. rev-vdW-DF2 made the structures and vibrations, from starts that learned potentials proposed, and r²SCAN+rVV10, optB88-vdW and RPBE are single points on those structures. optB88-vdW is close kin to rev-vdW-DF2, so their agreement shows little, and RPBE has no dispersion, so it binds large fragments too weakly. A star marks what is adsorbed. Each fragment is alone in its cell on a clean face, where a film that grows is crowded and rough. Energies are electronic, with no zero-point energy unless they say so. The slab is Al48Ru36, with its lowest 48 atoms held, in a cell of 1.07 nm² by 25 Å, with a dipole correction. Its k-mesh is 2×2 shifted for structures and 3×3 for energies, which are extrapolated from a Gaussian smearing of 0.2 eV. Each energy had a search for lower electronic states. rev-vdW-DF2's also tested for a magnet, and the other methods have spin only where it found one. Wavenumbers are with the slab held still, so by the reduced mass the stretch of a bond to one of its atoms is too low, by up to about half where that atom is much the lighter. Reactants and products are each at their lowest found, and apart, from runs that aren't among those timed here. Atoms count as bonded within 1.22 times the sum of their covalent radii plus 0.1 Å, and hollows of different stacking aren't told apart.", "search": "The learned potential PET-MAD began 18 scans and 40 guesses with the bonds half made, and refined the lowest, which it also tried at 24 other places. Another learned potential climbed from 32 copies of the lowest tops. DFT tried 1 of the lowest paths, and a lower one may exist. Moves between sites and conformers are taken to be faster than the step. One calculator jumped between all these structures, which is the likely cause of any warning on its trajectory's energy.", "known_errors": ["Against 15 barriers of small molecules on Ru, Rh, Ir and NiAl, derived from measurements (three are those of functionals that match molecular beams, one of them RPBE), the mean absolute error was 0.41 eV (46% of the mean size) in rev-vdW-DF2, 0.50 (55%) in r²SCAN+rVV10, 0.35 (39%) in optB88-vdW and 0.16 (18%) in RPBE. On average rev-vdW-DF2 put the 7 from the gas 0.56 eV (77%) too low, the 5 splittings on the surface 0.29 eV (31%) too low and the 3 recombinations 0.28 eV (22%) too high. In rev-vdW-DF2, 29 differences between them of over 0.2 eV (0.87 on average) were 58% off, and 86% had the right sign. So rev-vdW-DF2 missed our pass mark (0.2 eV and 25%, with differences under 50% off and 85% right in sign). RPBE met it. Trends between faces are barely tested. No measured case had a halogen, a precursor or a large ligand, or was on Mo or a silicide.", "A random 162 steps were searched again on PET-MAD alone, about three times as hard and from another seed. In rev-vdW-DF2 its top was over 0.1 eV lower (about 14% of a typical barrier) in 24, and that much higher in 11. Only 10 of the lower ones were converged saddles that lead to the products, and those were at most 0.5 eV lower.", "As a test of the program alone, VASP made r²SCAN+rVV10 single points on the same structures for 1099 steps of smaller fragments without spin. Its barriers differed from our DFT code's by a mean 0.004 eV (0.6% of their mean size), and by at most 0.03."], "outcome": "The top is a saddle that was converged on DFT's forces, with a negative curvature along its mode. DFT relaxations from its two sides gave the structures before and after it. Those could stop at 0.05 eV/Å, so either may be a shelf and no true minimum.", "top_above_the_reactants_eV": {"rev-vdW-DF2": 0.55, "r²SCAN+rVV10": 0.72, "optB88-vdW": 0.51, "RPBE": 0.45, "range": "0.27 eV, 48% of their mean size (0.21 eV without RPBE)"}, "reaction_energy_eV": {"rev-vdW-DF2": 0.3, "r²SCAN+rVV10": 0.51, "optB88-vdW": 0.21, "RPBE": 0.07, "range": "0.44 eV, 161% of their mean size (0.30 eV without RPBE)", "signs": "agree"}, "rates": {"about": "By transition-state theory, at kT/h over the highest in free energy of the top and the two sides, with no tunnelling, diffusion or count of equivalent paths. Where two fragments meet, a constant is per site, and is to be multiplied by both coverages. The adsorbate's atoms vibrate harmonically on a rigid slab, with imaginary modes and those under 50 cm⁻¹ raised to that, which understates the entropy of what is loosely bound.", "°C": [200, 300, 400], "forward": {"rev-vdW-DF2_zero_point_change_to_the_top_eV": -0.14, "rev-vdW-DF2_prefactor_over_the_top_at_300_°C_per_s": "3.4e+12", "log10_rate_constant_per_s": {"rev-vdW-DF2": [8.1, 8.9, 9.5], "r²SCAN+rVV10": [6.4, 7.5, 8.3], "optB88-vdW": [8.6, 9.3, 9.8], "RPBE": [9.1, 9.8, 10.2], "range": [2.7, 2.3, 1.9], "range_without_RPBE": [2.2, 1.8, 1.5]}}, "backward": {"rev-vdW-DF2_zero_point_change_to_the_top_eV": -0.02, "rev-vdW-DF2_prefactor_over_the_top_at_300_°C_per_s": "2.1e+12", "log10_rate_constant_per_s": {"rev-vdW-DF2": [9.8, 10.3, 10.6], "r²SCAN+rVV10": [10.4, 10.7, 10.9], "optB88-vdW": [9.3, 9.9, 10.2], "RPBE": [8.4, 9.1, 9.5], "range": [2.0, 1.6, 1.4], "range_without_RPBE": [1.1, 0.8, 0.7]}}}, "in_rev-vdW-DF2": {"apart": {"CH3N*": "N to 2 Al", "CH2N*": "N to 2 Al", "H*": "H to 1 Al"}, "along_the_path": {"before": {"eV_against_the_top_on_the_structures_mesh": -0.57, "parting_C1–H2_Å": 1.12, "bonded": "N to 2 Al"}, "top": {"eV_against_the_top_on_the_structures_mesh": 0.0, "parting_C1–H2_Å": 1.69, "bonded": "H to 1 Al; N to 2 Al"}, "after": {"eV_against_the_top_on_the_structures_mesh": -0.29, "parting_C1–H2_Å": 3.03, "bonded": "H to 1 Al; N to 2 Al"}}, "at_the_top": {"bonds_to_the_slab_Å": {"H2–Al(s)": [1.75], "N5–Al(s)": [1.94, 1.96]}, "own_bonds_Å": {"C1–H3": 1.1, "C1–H4": 1.1, "C1–N5": 1.33}, "bader_charge_e": -1.68, "bader_charges_e": {"C1": 0.54, "H2": -0.54, "H3": 0.01, "H4": 0.02, "N5": -1.71}, "work_function_eV": {"clean": 3.36, "with_it": 3.56}, "largest_move_of_a_slab_atom_Å": 0.26, "wavenumbers_cm-1": "614i 163 205 365 412 459 466 903 997 1146 1266 1414 1492 2925 3000", "structure_Å": "C1 0.00 0.00 2.49; H2 0.27 1.53 1.83; H3 0.97 -0.04 3.02; H4 -0.81 0.46 3.07; N5 -0.28 -0.86 1.52; Al(s) 0.11 2.14 0.19; Al(s) -1.53 -0.40 0.11; Al(s) 0.77 -1.83 0.18"}}, "run_times": ["a search for a fragment's poses with the learned potential PET-MAD (89 atoms): 179 s on 16 vCPUs (AMD EPYC).", "a search for a step's saddles with the learned potential PET-MAD (89 atoms): 543 s on 16 vCPUs (AMD EPYC).", "rev-vdW-DF2 search for a saddle and its ends in our DFT code, with the learned potential PET-MAD choosing the steps (89 atoms): 355 s on 16 vCPUs (AMD EPYC).", "rev-vdW-DF2 relaxation of a slab in our DFT code (84 atoms): 28 s on 16 vCPUs (AMD EPYC).", "rev-vdW-DF2 single point on a slab in our DFT code, with a search for lower electronic states, 3 runs (84 to 89 atoms): 19 to 268 s each on 16 vCPUs (AMD EPYC).", "r²SCAN+rVV10 single point on a slab in our DFT code, with a search for lower electronic states, 2 runs (84 to 89 atoms): 89 to 157 s each on 16 vCPUs (AMD EPYC).", "optB88-vdW single point on a slab in our DFT code, with a search for lower electronic states, 2 runs (84 to 89 atoms): 42 to 77 s each on 16 vCPUs (AMD EPYC).", "RPBE single point on a slab in our DFT code, with a search for lower electronic states, 2 runs (84 to 89 atoms): 21 to 38 s each on 16 vCPUs (AMD EPYC).", "searches for saddles and their ends with a learned potential, and not DFT (89 atoms): 9 s on one shared H100.", "rev-vdW-DF2 force constants of an adsorbate by finite differences in our DFT code (89 atoms): 454 s on 16 vCPUs (AMD EPYC)."]}